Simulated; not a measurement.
{"formula": "TlGa2UBr8", "space_group": "P2/m", "property": "effective masses", "method": {"name": "r²SCAN+rVV10 without spin–orbit coupling or phonons, as the bare bands' conductivity masses, averaged over each edge's carriers at 300 K", "program": "The DFT code and BoltzTraP2 26.3.1"}, "notes": ["A carrier's mass is the harmonic mean over directions.", "The distance to the next band is the least at one k-point, among the states within 0.1 eV of the edge.", "The moments are held in their order, which a real crystal may have lost at 300 K. Another order, even of nearly the same energy, can halve or double a heavy mass.", "Values are capped at 50 mₑ. A heavier mass is only rough, and the interpolation's noise can make it far too light.", "In reality an actinide's 5f bands are much changed by spin–orbit coupling and by correlation, which are left out, so the figures for any edge that is made of them are only a rough guide.", "The remaining notes are on the crystal's structure and ground state.", "A partly filled 5f shell has several states in r²SCAN, and a calculation can end in one that is up to 0.1 eV per atom above the lowest, with another gap and another ranking of the magnetic orders.", "The ground state's moments on uranium are the spins alone, without the orbital moments that spin–orbit coupling brings. The real moments on uranium, and their order, may be quite different, or they may vanish.", "r²SCAN puts the filled 5f levels of uranium too high and the empty ones too low, so the real gap may be much wider than r²SCAN's, as it was by 1.5 to 2 eV in our tests of three dioxides.", "r²SCAN+rVV10 can choose the wrong magnetic order, or give one to a crystal that really has none."], "caution": "Some of these results are doubtful; see the notes after them.", "structure": {"cell": {"a": 6.68, "b": 9.057, "c": 7.143, "beta": 89.68}, "sites": [["Tl", "1a", 0, 0, 0], ["Ga", "2l", 0.5, 0.2231, 0.5], ["U", "1b", 0, 0.5, 0], ["Br", "2m", 0.2639, 0, 0.3716], ["Br", "2n", 0.2126, 0.5, 0.3166], ["Br", "4o", 0.2484, 0.2891, 0.8588]], "relaxed_in": "r²SCAN+rVV10", "starting_structure": "a calculated one from the Alexandria database"}, "values": {"electron_mass_mₑ": 17, "electron_masses_by_direction_mₑ": {"along b": 12, "at 11° from the normal to the bc plane": 14, "at 11° from c": "over 50"}, "electron_density_of_states_mass_mₑ": 6.7, "effective_density_of_conduction_states_at_300_K_per_cm3": 4.4e+20, "distance_to_the_next_conduction_band_of_its_spin_eV": 0.08, "hole_mass_mₑ": 1.3, "hole_masses_by_direction_mₑ": {"along b": 1.1, "at 14° from a": 1.3, "at 14° from the normal to the ab plane": 1.4}, "hole_density_of_states_mass_mₑ": 1.1, "effective_density_of_valence_states_at_300_K_per_cm3": 3e+19, "distance_to_the_next_valence_band_of_its_spin_eV": 0.1}, "ground_state": {"method": "r²SCAN+rVV10", "program": "dft", "energy_above_hull_meV_per_atom": 187, "magnetic_order": "antiferromagnetic"}, "notes_on_the_results": {"notes": ["Electrons: 11.6 mₑ along b, 13.8 at 11° from the normal to the bc plane and 52 at 11° from c, with a harmonic mean of 16.9. Their density-of-states mass, with all bands and valleys, is 6.75 mₑ. At the edge's own wavevector, the next band of its spin lies 0.14 eV higher. Among the states within 0.1 eV of the edge, that vertical distance falls to about 0.08 eV.", "The gap of these bands, 0.34 eV, is well under HSE06's, 0.83, so their edges may be other states than the real ones, or have other shapes.", "The magnetic cell is twice as large as the crystal's primitive cell. That folds the bands, so the next band can be the same one, brought from another wavevector.", "The remaining notes are on the crystal's structure and ground state.", "The crystal's strongest bonds, judged by their lengths, formed layers before its relaxation, and now form a three-dimensional network."], "on_the_method": {"known_error": "We have no test on magnets or on bands as narrow as its electrons', whose masses depend strongly on the functional, and whose real carriers often hop as small polarons."}}, "run_times": {"this_property": ["r²SCAN+rVV10 single point with band energies, 6 runs (24 atoms, 48 k-points, spin-polarised): from 67 s (bands at 25 k-points) to 4.6 min (bands at 320 k-points) on 16 vCPUs (Intel Xeon), summing to 17 min.", "BoltzTraP2, band interpolation and Boltzmann transport (24 atoms, 16 bands, 246 irreducible k-points): 14 s on 4 vCPUs (AMD EPYC).", "Together these used 4.5 vCPU-hours."]}}